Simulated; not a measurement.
{"formula": "Y8Ge3CTe4", "space_group": "R-3m", "property": "plasma frequency and Fermi velocity", "method": {"name": "r²SCAN+rVV10", "program": "The DFT code and BoltzTraP2 26.3.1", "known_error": "In our tests on 28 metals, its plasma frequencies missed the measured ones by 13% in the median and were mostly too high, most of all in the magnets Fe and FeSn, at 1.7 and 2.6 times the measured."}, "notes": ["BoltzTraP2 interpolated the bands from 3009 irreducible k-points. The sums over the Fermi surface are at 300 K, without spin–orbit coupling. The plasma frequency is Drude's, unscreened. All electrons are taken to have one mean free path λ, which isn't calculated. Correlations that make electrons heavier are left out."], "caution": "Some of these results are doubtful; see the notes after them.", "structure": {"cell": {"a": 8.273, "c": 21.134}, "sites": [["Y", "6c", 0, 0, 0.2407], ["Y", "18h", 0.1559, 0.8441, 0.5687], ["Ge", "9d", 0.5, 0, 0.5], ["C", "3b", 0, 0, 0.5], ["Te", "3a", 0, 0, 0], ["Te", "9e", 0.5, 0, 0]], "relaxed_in": "r²SCAN+rVV10", "starting_structure": "a calculated one from the Alexandria database"}, "values": {"plasma_frequency_eV": 0.9, "rms_fermi_velocity_1e5_m_per_s": 3.38, "resistivity_times_mean_free_path_1e-16_ohm_m2": 219, "lowest_plasma_frequency_eV": 0.89, "highest_plasma_frequency_eV": 0.92, "resistivity_times_mean_free_path_along_best_axis_1e-16_ohm_m2": 217, "resistivity_times_mean_free_path_along_worst_axis_1e-16_ohm_m2": 220}, "ground_state": {"method": "r²SCAN+rVV10", "program": "dft", "energy_above_hull_meV_per_atom": 42, "magnetic_order": "none"}, "notes_on_the_results": {"notes": ["The plasma frequency is 0.89 eV in the ab plane and 0.92 along c, with a root mean square of 0.90. On their own k-mesh, these sums have 0.071 states per eV and atom at the Fermi level.", "The resistivity times λ is 220 × 10⁻¹⁶ Ω m² in the ab plane and 217 along c, with a harmonic mean of 219.", "In this method it has few carriers, whose number rests on a slight overlap of the bands, so these figures are only rough.", "The remaining notes are on the crystal's structure and ground state.", "The ground state's bands, in r²SCAN+rVV10, touch or overlap only slightly, and that functional can close a real gap."]}, "run_times": {"this_property": ["r²SCAN+rVV10 single point with band energies, 13 runs (16 atoms, 5×5×5 k-mesh): from 9 s (bands at 32 k-points) to 2.1 min (bands at 1,003 k-points) on 16 vCPUs, summing to 11 min.", "BoltzTraP2, band interpolation and Boltzmann transport, 6 runs (16 atoms, 6 bands): from 3 s (32 irreducible k-points) to 73 s (3,009 irreducible k-points) on 4 vCPUs (AMD EPYC), summing to 95 s.", "Together these used 3.1 vCPU-hours."]}}